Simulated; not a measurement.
{"molecule": "SiH3(OPh)", "what": "The cross section and rate for the ionisation of (phenoxy)silane by electrons, with its polarisability, in the gas", "formula": "C6H8OSi", "ligands": {"OPh": "phenoxo"}, "about": "Each species is calculated as one molecule in vacuum, in its lowest form found. Molecules are chosen to fill series, and some have never been made.", "series": ["The ions of Si(OPh)X3, in the gas", "The ions of SiH3X, in the gas"], "method": {"structure": "The lowest form found of the neutral, a singlet, from starts that the learned potential OrbMol-v2 proposed. It was relaxed in ωB97X-D3(BJ), in PySCF.", "cross_section": "The binary-encounter-Bethe (BEB) model of Kim and Rudd (Phys. Rev. A 50, 3954), a formula with no fitted constant, on the binding and kinetic energies of Hartree–Fock orbitals from PySCF 2.15.1. Those are in def2-TZVP. The level with the largest share (98%) of the orbital that ωB97X-D3(BJ)'s ion lacks is moved to ωB97M-V's vertical ionisation energy, as is any that lies above that, and the others keep Hartree–Fock's energies, which are often too deep. The rates depend strongly on those levels, so they're rougher than the peak. It's the total over all the ions that a collision gives, but leaves out excitation followed by autoionisation. Orbitals of like energies are listed together. Atoms beyond Ne have that basis uncontracted, and SBKJC core potentials, after Huo and Kim (Chem. Phys. Lett. 319, 576). Ionisation from those cores is left out.", "on_G₀W₀'s_levels": "The same sum, on ωB97X-D3(BJ)'s orbitals in that basis, with their binding energies from PySCF's G₀W₀ (density-fitted, by analytic continuation), and with no level moved. Each estimates a band of the photoelectron spectrum, without spin–orbit coupling, though beyond about 20 eV a real band often breaks up into satellites. Levels that DFT puts deeper than 40 eV only keep DFT's energies, and are marked so. A level's make-up is Löwdin's, in the free atoms' orbitals.", "dipole_and_polarisability": "ωB97M-V without its VV10 term, in PySCF, with all electrons in x2c-TZVPPall and diffuse functions. The polarisability is the electronic part alone, from the dipole in small static fields."}, "checks_against_measurements": ["On 13 measured peak cross sections of main-group molecules (etchants, CO2 and halides of Si, Ga, Ge and Sn), BEB on Hartree–Fock's levels is off by a mean of 1.54 Å² (20.6%), and it misses the limits that were set beforehand (20% in values, 50% in their differences, and 85% of those with the right sign). Its mean signed error is -9.8%, and its largest is 3.71 Å². Its differences between related molecules are 38% off, and 10 of the 11 that are clearly not zero have the right sign. On those 13, BEB on G₀W₀'s levels is off by 22.7%, and misses the limits too. On 7 more (alcohols, oxides of nitrogen and C2H2), which are too few to judge, the two are off by 12.5% and 20.6%, or 16.1% and 19.5% with a rough value for SiMe4.", "The rates, and the cross sections away from the peak, aren't checked.", "On 240 measured photoelectron bands up to 20 eV, of 50 small closed-shell molecules with no metal (matched in order), G₀W₀ is off by a mean of 0.24 eV (1.6%) and at most 1.0 eV, which passes the limit of 3% that was set beforehand. On 58 measured first bands of closed shells, many with heavy atoms, G₀W₀ is off by a mean of 0.15 eV (1.3%) and at most 0.5 eV, which passes the limit of 3% that was set beforehand. Radicals' aren't checked.", "On 16 measured polarisabilities (of hydrides, halides, three metallocenes and OsO4), ωB97M-V is off by a mean of 0.31 Å³ (3.6%), which passes the limit of 6% that was set beforehand, as do its trends. It had no case like this one, so this counts as unchecked."], "vertical_ionisation_energy_eV": {"ωB97M-V": 8.59, "PBE0-D3(BJ)": 8.5, "r²SCAN-D4": 8.43, "B2GP-PLYP-D3(BJ)": 8.64, "CCSD(T)": 8.73}, "Hartree–Fock_orbitals_[binding_eV,kinetic_eV,electrons]": [[8.7, 33.7, 2, "moved to the ionisation energy"], [9.4, 28.0, 2], [12.7, 27.4, 2], [12.8, 33.5, 2], [13.6, 21.9, 2], [13.6, 29.6, 2], [14.1, 38.6, 2], [15.0, 47.2, 2], [16.1, 32.1, 2], [16.6, 35.0, 2], [16.6, 43.5, 2], [17.4, 30.5, 2], [17.9, 41.7, 2], [19.0, 26.7, 2], [20.4, 32.9, 2], [22.6, 41.8, 2], [23.1, 38.9, 2], [27.6, 43.9, 4], [31.2, 40.8, 2], [37.8, 68.9, 2], [306.1, 435.9, 12], [559.9, 794.3, 2]], "BEB_cross_section_Å²": {"10 eV": 0.369, "12 eV": 1.08, "15 eV": 2.57, "20 eV": 6.02, "30 eV": 11.5, "50 eV": 16.2, "70 eV": 17.3, "100 eV": 16.9, "200 eV": 13.4, "500 eV": 7.89, "1000 eV": 4.79}, "its_peak": {"eV": 75, "Å²": 17.3}, "BEB_rate_coefficient_for_Maxwellian_electrons_m³_per_s": {"kT = 2 eV": {"value": 5.6e-16, "with_the_methods'_highest_and_lowest_ionisation_energies": [5.3e-16, 5.9e-16]}, "kT = 3 eV": {"value": 3.9e-15, "with_the_methods'_highest_and_lowest_ionisation_energies": [3.8e-15, 4e-15]}, "kT = 5 eV": {"value": 2.3e-14, "with_the_methods'_highest_and_lowest_ionisation_energies": [2.3e-14, 2.4e-14]}, "kT = 10 eV": {"value": 1.2e-13, "with_the_methods'_highest_and_lowest_ionisation_energies": [1.2e-13, 1.2e-13]}}, "on_G₀W₀'s_levels": {"G₀W₀_levels_[binding_eV,kinetic_eV,electrons,make-up]": [[8.7, 38.4, 2, "79% C 2p"], [9.4, 30.0, 2, "98% C 2p"], [11.7, 43.4, 2, "32% O 2p, 30% H 1s"], [11.9, 29.0, 2, "39% H 1s, 22% C 2p"], [12.6, 24.7, 2, "58% C 2p"], [12.8, 27.9, 2, "42% H 1s, 36% C 2p"], [12.9, 39.1, 2, "67% C 2p, 26% H 1s"], [13.4, 43.5, 2, "37% O 2p, 28% C 2p"], [14.7, 33.1, 2, "70% C 2p, 25% H 1s"], [14.7, 38.4, 2, "46% O 2p, 38% C 2p"], [15.2, 35.4, 2, "59% C 2p, 26% H 1s"], [16.0, 33.9, 2, "38% C 2p, 26% H 1s"], [16.0, 41.7, 2, "56% C 2p"], [17.3, 26.6, 2, "42% C 2p, 31% H 1s"], [18.5, 32.2, 2, "39% C 2p, 21% H 1s"], [19.9, 41.7, 2, "45% C 2p, 27% C 2s"], [20.4, 38.9, 2, "37% C 2p, 21% C 2s"], [23.6, 44.8, 4, "55% C 2s, 27% C 2p"], [26.4, 41.5, 2, "66% C 2s, 21% C 2p"], [31.9, 69.0, 2, "62% O 2s"], [280.1, 435.4, 12, "99% C 1s", "DFT's"], [523.5, 793.8, 2, "100% O 1s", "DFT's"]], "BEB_cross_section_Å²": {"10 eV": 0.315, "12 eV": 1.0, "15 eV": 3.0, "20 eV": 7.19, "30 eV": 13.4, "50 eV": 18.5, "70 eV": 19.5, "100 eV": 18.9, "200 eV": 14.9, "500 eV": 8.72, "1000 eV": 5.27}, "its_peak": {"eV": 73, "Å²": 19.5}, "BEB_rate_coefficient_for_Maxwellian_electrons_m³_per_s": {"kT = 2 eV": 5.8e-16, "kT = 3 eV": 4.3e-15, "kT = 5 eV": 2.7e-14, "kT = 10 eV": 1.4e-13}, "agreement": "Its first level, at 8.69 eV, is 1% above ωB97M-V's vertical ionisation energy. Its peak is 13% above that on Hartree–Fock's levels, and its rate at kT = 3 eV is 11% above theirs."}, "in_ωB97M-V": {"dipole_moment_D": 0.62, "mean_polarisability_Å³": 15.0}, "atoms_in_ωB97X-D3(BJ)_Å": "Si 0.000 0.000 0.000; H -0.617 0.569 1.226; H -0.851 0.263 -1.180; H 0.187 -1.462 0.193; C 2.597 0.150 1.719; C 3.764 0.217 2.485; C 4.887 0.893 2.011; C 4.837 1.509 0.757; C 3.680 1.451 -0.016; C 2.557 0.769 0.465; O 1.444 0.740 -0.331; H 1.723 -0.383 2.102; H 3.788 -0.269 3.465; H 5.797 0.941 2.614; H 5.712 2.042 0.375; H 3.624 1.926 -0.998", "run_times": ["ωB97X-D3(BJ) relaxations of a neutral species, with its vibrations, and its single points in four functionals and with spin–orbit coupling, and its ions at that structure, its Hartree–Fock orbitals and its dipole in small fields, in PySCF (16 atoms): 454 s on 8 vCPUs (AMD EPYC).", "ωB97X-D3(BJ) single points of a neutral and its cation, with the neutral's Hartree–Fock orbitals and G0W0 levels, in PySCF (16 atoms): 175 s on 8 vCPUs (Intel Xeon)."]}